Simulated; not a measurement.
{"formula": "Ag2InBi2", "space_group": "P2_1/m", "property": "band gap", "method": {"name": "HSE06, without phonons or spin–orbit coupling, but for the values that name the coupling", "program": "dft", "known_error": "In our tests HSE06 closed several narrow gaps, of up to 0.3 eV, and an optical one of 0.75 eV. A zero can also be false where the real crystal has a lower symmetry."}, "structure": {"cell": {"a": 6.383, "b": 4.591, "c": 9.039, "beta": 109.75}, "sites": [["Ag", "2e", 0.0686, 0.25, 0.1068], ["Ag", "2e", 0.0807, 0.25, 0.4378], ["In", "2e", 0.0698, 0.25, 0.7576], ["Bi", "2e", 0.519, 0.25, 0.3702], ["Bi", "2e", 0.598, 0.25, 0.8979]], "relaxed_in": "r²SCAN+rVV10", "starting_structure": "a calculated one from the Alexandria database"}, "values": {"band_gap_eV": 0.0, "band_gap_with_spin_orbit_eV": 0.0}, "ground_state": {"method": "r²SCAN+rVV10", "program": "dft", "energy_above_hull_meV_per_atom": 105, "band_gap_eV": 0.0, "band_gap_with_spin_orbit_eV": 0.0, "magnetic_order": "none"}, "notes_on_the_results": {"notes": ["When HSE06 is made self-consistent with spin–orbit coupling, there is still no gap.", "The remaining notes are on the crystal's structure and ground state.", "The crystal's relaxation began in space group P-1 with 10 atoms in the primitive cell, and ended within 0.03 Å of the higher symmetry of space group P2_1/m."]}, "run_times": {"this_property": ["HSE06 single point with band energies (10 atoms, 72 k-points, bands at 9 k-points): 67 s on 16 vCPUs (Intel Xeon).", "r²SCAN+SOC single point with band energies (10 atoms, 120 k-points, with a search for the band edges over many further k-points): 1.8 min on 16 vCPUs (Intel Xeon).", "HSE06+SOC single point with band energies (10 atoms, 72 k-points, bands at 4 k-points): 8.2 min on 32 vCPUs (Intel Xeon).", "r²SCAN single point (10 atoms, 48 k-points): 32 s on 4 vCPUs (Intel Xeon).", "r²SCAN single point (10 atoms, 360 k-points): 23 s on 16 vCPUs (Intel Xeon).", "r²SCAN single point with band energies (10 atoms, 192 k-points, bands at 466 k-points): 24 s on 16 vCPUs (Intel Xeon).", "Together these used 5.4 vCPU-hours."]}}